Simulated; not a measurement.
{"formula": "BiAsTeSe2", "space_group": "R3m", "property": "Seebeck coefficient against doping and temperature", "of": {"carriers": "electrons"}, "method": {"name": "Boltzmann equation at a constant relaxation time, on r²SCAN's bands with spin–orbit coupling and without rVV10", "program": "The DFT code and BoltzTraP2 26.3.1", "known_error": "In our tests on six undoped semimetals at 300 K, it had the wrong sign in four, and missed the measured coefficients by 9 to 177 μV/K. In later tests with the DFT code on ScAs and WSi₂, whose bands overlap by over 1 eV, it had the right signs, and missed their small coefficients by up to 7 μV/K. In our tests on 18 doped crystals with gaps under 1 eV in r²SCAN, it missed 76 measured coefficients by 24 μV/K in the median, and nine in ten by under 100. Our checks add no k-points between the lines that a note describes, so a value can occasionally be off by several times what they show, above all where many bands cross near an edge, as in a supercell."}, "notes": ["The undoped values hang on the gap, and the coefficient above all on the assumption that electrons and holes have the same relaxation time.", "Each mass is that of one parabolic band with as many electrons and the same conductivity or Seebeck coefficient. Those are of the electrons alone, and count the undoped crystal's own among them.", "The values without an axis are for grains of all orientations side by side.", "While one sign of carrier conducts, the coefficient depends on how the relaxation time changes with energy, and not on its length. The second set of values has scattering in proportion to the density of states, which in doped crystals missed measurements by more, nearly always falling short, and sometimes had the wrong sign.", "Doping only moves the Fermi level in the static crystal's bands, which is crude at 10²¹ per cm³. Phonon drag and polarons are left out, and whether the crystal can be so doped or so heated isn't calculated.", "The remaining notes are on the crystal's structure and ground state.", "The ground state's two gaps alone don't show whether spin–orbit coupling has inverted the bands.", "Without spin–orbit coupling, the gap in r²SCAN+rVV10 of a compound of Pb, Bi or Po can be far wider than the real one, as it is in PbTe and Bi₂Te₃.", "With spin–orbit coupling a gap in r²SCAN+rVV10 is usually too narrow, unless the bands are inverted, so it needn't be nearer the real one than the gap without."], "caution": "Some of these results are doubtful; see the notes after them.", "values": {"net_doping_per_cm3": [1e+18, 1e+19, 1e+20, 1e+21], "seebeck_coefficient_microvolt_per_K": {"300 K": [-197, -91, -58, null], "600 K": [-90, -170, -102, null], "900 K": [-42, -108, -144, null]}, "seebeck_coefficient_with_scattering_by_density_of_states_microvolt_per_K": {"300 K": [-122, -15, -1, null], "600 K": [-116, -59, -5, null], "900 K": [-87, -75, -21, null]}, "seebeck_coefficient_by_axis_microvolt_per_K": {"a": {"300 K": [-202, -92, -57, null], "600 K": [-120, -175, -102, null], "900 K": [-73, -129, -142, null]}, "c": {"300 K": [-160, -74, -59, null], "600 K": [117, -117, -113, null], "900 K": [158, 58, -175, null]}}, "conductivity_over_relaxation_time_1e18_per_ohm_m_s": {"300 K": [0.28, 1.9, 11, null], "600 K": [0.74, 1.7, 10, null], "900 K": [2.3, 2.7, 9.6, null]}, "conductivity_over_relaxation_time_by_axis_1e18_per_ohm_m_s": {"a": {"300 K": [0.38, 2.7, 16, null], "600 K": [0.98, 2.4, 14, null], "900 K": [3.0, 3.6, 13, null]}, "c": {"300 K": [0.091, 0.47, 2.5, null], "600 K": [0.28, 0.43, 2.3, null], "900 K": [0.95, 0.9, 2.4, null]}}, "undoped_seebeck_coefficient_microvolt_per_K": {"300 K": -118, "600 K": -50, "900 K": -33}, "undoped_seebeck_coefficient_with_scattering_by_density_of_states_microvolt_per_K": {"300 K": -198, "600 K": -121, "900 K": -88}, "undoped_seebeck_coefficient_by_axis_microvolt_per_K": {"a": {"300 K": -158, "600 K": -86, "900 K": -65}, "c": {"300 K": 79, "600 K": 169, "900 K": 168}}, "undoped_conductivity_over_relaxation_time_1e18_per_ohm_m_s": {"300 K": 0.063, "600 K": 0.69, "900 K": 2.3}, "undoped_conductivity_over_relaxation_time_by_axis_1e18_per_ohm_m_s": {"a": {"300 K": 0.079, "600 K": 0.89, "900 K": 3.0}, "c": {"300 K": 0.032, "600 K": 0.29, "900 K": 0.96}}, "undoped_carriers_of_each_sign_per_cm3": {"300 K": 1.6e+17, "600 K": 2.7e+18, "900 K": 1.2e+19}, "fermi_level_above_the_conduction_band_bottom_eV": {"300 K": [0.02, 0.13, 0.3, null], "600 K": [0.01, 0.09, 0.28, null], "900 K": [0.04, 0.07, 0.25, null]}, "conductivity_mass_in_electron_masses": {"300 K": [0.1, 0.14, 0.25, null], "600 K": [0.15, 0.17, 0.27, null], "900 K": [0.22, 0.23, 0.3, null]}, "seebeck_mass_in_electron_masses": {"300 K": [0.1, 0.15, 0.42, null], "600 K": [0.17, 0.21, 0.4, null], "900 K": [0.29, 0.3, 0.43, null]}, "highest_power_factor_over_relaxation_time_1e10_W_per_m_K2_s": {"300 K": 3.8, "600 K": 13, "900 K": 33}, "doping_at_that_power_factor_per_cm3": {"300 K": 8e+19, "600 K": 4e+20, "900 K": 5e+20}, "seebeck_coefficient_at_that_power_factor_microvolt_per_K": {"300 K": -64, "600 K": -65, "900 K": -99}, "with_a_coefficient_of_at_least_100_microvolt_per_K": {"highest_power_factor_over_relaxation_time_1e10_W_per_m_K2_s": {"300 K": 1.5, "600 K": 11, "900 K": 32}, "doping_at_that_power_factor_per_cm3": {"300 K": 7e+18, "600 K": 1e+20, "900 K": 5e+20}, "seebeck_coefficient_at_that_power_factor_microvolt_per_K": {"300 K": -100, "600 K": -101, "900 K": -100}}, "gap_of_these_bands_eV": 0.11}, "structure": {"cell": {"a": 4.049, "c": 29.335}, "sites": [["Bi", "3a", 0, 0, 0], ["As", "3a", 0, 0, 0.21], ["Te", "3a", 0, 0, 0.8235], ["Se", "3a", 0, 0, 0.3888], ["Se", "3a", 0, 0, 0.601]], "relaxed_in": "r²SCAN+rVV10", "starting_structure": "a calculated one, made by putting other elements into a structure from the Materials Project or the Crystallography Open Database and relaxing it with the learned potential PET-OMat"}, "ground_state": {"method": "r²SCAN+rVV10", "program": "dft", "energy_above_hull_meV_per_atom": 10, "magnetic_order": "none"}, "notes_on_the_results": {"notes": ["The undoped crystal's own electrons and holes change the coefficient by 10 μV/K or more up to 10¹⁹ per cm³ at 600 K and up to 10¹⁹ at 900 K, and the second set's often at heavier doping and lower temperature too. Those values hang on the gap, and on giving electrons and holes the same relaxation time. r²SCAN usually makes a gap too narrow. HSE06 gives these bands a gap of 0.24 eV.", "The bands have a gap of 0.11 eV, against a gap of 0.49 eV without spin–orbit coupling. A narrow gap or an overlap can change much with the method, and these results with it.", "Within 0.3 eV of their bottom, the conduction bands have minima at Γ (one valley).", "The sums count the calculated bands' states within 1.2 eV of the band edges, with BoltzTraP2's limit on the Fermi function's argument (fd._FD_XMAX) set to 60. For the second set, our script finds the mean squared velocity at each energy in bins of 0.005 meV, on up to eight randomly shifted k-meshes.", "BoltzTraP2 interpolated the bands from 1,611 k-points that symmetry leaves distinct, and misses further points near the edges by about 2 meV. The crystal's lattice planes lie up to 9.8 Å apart, so each k-point near a band edge was put on a line of 16 across the zone, at right angles to those planes. As a check, the sums were repeated with lines of half as many, and with a Fourier series that is smoother from one line to the next, and on a coarser mesh of the interpolated bands, each time with other random shifts. That changes the given tables of Seebeck coefficients and conductivities by 5% or less, with a coefficient's size taken as at least 86 μV/K and at most 500.", "A null Seebeck coefficient at one doping is where the Fermi level would lie over 0.5 eV beyond the gap, which wasn't calculated.", "The highest power factor is sought among the dopings of 10¹⁷ to 10²¹ per cm³ that give the coefficient the carriers' own sign, and leave the Fermi level within 0.5 eV of the gap. At 600 and 900 K it is still rising at one of those limits. At 300, 600 and 900 K its coefficient is under 100 μV/K in size, so the carriers' own conduction of heat would leave a poor thermoelectric."]}, "run_times": {"this_property": ["r²SCAN single point, 2 runs (5 atoms): 9 s (100 k-points) and 13 s (338 k-points) on 4 vCPUs (AMD EPYC).", "r²SCAN single point with band energies, 2 runs (5 atoms, 200 k-points): 9 s (bands at 3 k-points) and 23 s (bands at 104 k-points) on 4 vCPUs (AMD EPYC).", "r²SCAN+SOC single point with band energies, 3 runs (5 atoms, 144 k-points): from 21 s (bands at 42 k-points) to 36 s (bands at 12 k-points) on 4 vCPUs, summing to 91 s.", "r²SCAN+SOC single point with band energies (5 atoms, 144 k-points, bands at 161 k-points): 25 s on 16 vCPUs (Intel Xeon).", "r²SCAN+SOC single point with band energies, 6 runs (5 atoms, 144 k-points, bands at 220 k-points): 3.5 to 4.8 min each on 4 vCPUs (Intel Xeon), summing to 24 min.", "BoltzTraP2, band interpolation and Boltzmann transport, 4 runs (5 atoms, 12 bands): from 60 s to 2.7 min (both of those: 1,611 irreducible k-points) on 4 vCPUs (AMD EPYC), summing to 7.6 min.", "BoltzTraP2, band interpolation and search for valleys (5 atoms, 12 bands, 297 irreducible k-points): 22 s on 4 vCPUs (AMD EPYC).", "Together these used 2.4 vCPU-hours."]}}